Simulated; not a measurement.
{"what": "The passage of one Sr atom through monolayer 1H-MoS₂ with three empty S columns about one ring.", "series": ["Metals through monolayer 1H-MoS₂ with three empty S columns about one ring (the metal changes)", "Sr through openings in monolayer 1H-MoS₂ (the opening changes)"], "method": "Plane-wave PAW DFT in our DFT code, with a smooth cutoff about 450 eV, Gaussian smearing of 0.01 eV, a dipole correction and a search for lower electronic states at each minimum and top. Structures, and every value that names no other method, are from r²SCAN+rVV10 on Γ alone, at its own lattice constant. The values of HSE06+rVV10, rev-vdW-DF2, RPBE are single points at those structures, and not their own minima or saddles. HSE06's rVV10 has our DFT code's own fitted damping. RPBE has no dispersion. Each value under energies includes the change that r²SCAN+rVV10 gave on a Γ-centred 3×3 k-mesh. The periodic cell is neutral, with one guest, and the sheet free-standing, with no substrate, metal film or field. Energies are static, with no zero-point or thermal terms, and with collinear spin and no spin–orbit coupling.", "search": "The learned potential PET-MAD-S 1.6 proposed the structures: it dropped the atom on up to ten spots of each face (or of one, where they're alike) and put it at 16 random places in the sheet, all within 2.4 Å of the defect's middle, and relaxed 8 ways through, of which 3 had their minima relaxed in DFT. The minima and tops given here were then relaxed in r²SCAN+rVV10, with every atom free and the cell fixed, the tops by a climbing elastic band. The atom was also dropped into the widest channel in r²SCAN+rVV10 itself. The path is the lowest over all those hops, which may be joined through copies by symmetry. Hops that looked far lower than the highest weren't climbed. No path was tried on which the atom stays behind in place of one of the sheet's, so a lower route may exist.", "lab_check": "The barriers are unchecked, as we found no measured one for a metal's passage through a known opening. Against related measurements, mostly on supported sheets or bulk crystals, r²SCAN+rVV10 missed two of our marks. Taking a top under the free atom's energy plus 0.3 eV as passable, it gave 4 of 5 reported outcomes (3 of them inferred with DFT's help), but not the only one that was blocked, Au at bilayer silica. For K on graphene it gave a binding 46% (0.46 eV) stronger, and a height just over 7% lower, than those on graphite, against marks of 25% and 7%. It met our marks on 6 bond lengths in graphene's holes (1.2% off on average; 4 are EXAFS fits of N-doped carbon powders) and on adatoms' sites and magnetism (5 of 6 right, but not Co's site).", "known_errors": "The search can miss a lower path or minimum. A second one, with other random starts and twice the effort, moved 5 of 58 random cases' barriers by over 0.1 eV: one down by 0.4 eV (53%), and four up by 8 to 14%. Another learned potential led DFT to a barrier over 0.1 eV lower in 2 of 27 (by 4 to 5%), and to such a deeper minimum in 1 of 28 (by 7% of its binding). Cells about twice as large moved 10 barriers by 0.05 eV on average (1.5% of their mean, but 45% of the smallest), and their binding energies by up to 7%, though the cases that depend most on the k-mesh weren't among them. In 4 cases VASP, on the same structures, differed by up to 0.02 eV in the barrier (at most 8%) and up to 0.13 eV in the binding energy (29% of that one).", "definitions": "A minimum counts if the guest has pulled none of the sheet's atoms from its place and lies within 3.2 Å of the defect's axis, or else only where no other was found. A landing is the lowest such one that an atom dropped from that side relaxed into, which can lie within the sheet, or at which the proposed paths stopped at over 2.1 Å from the middle on that side, if the way from there has the same top. A barrier is the path's top over that landing, so it leaves out the energy to get away again afterwards. The binding energy is the free atom's and the empty sheet's, less that of the deepest minimum that counts, which needn't lie on the path. A height is over the sheet's middle plane, as that lies about the atom. The solid metal is fcc Sr.", "empty_sheet": {"cell": "Mo27S48", "unstrained_lattice_constant_A": 3.172, "faces_are_alike": true, "widest_straight_channel_radius_to_the_nuclei_A": 1.84, "cell_moment_muB": {"r²SCAN+rVV10": 2.0, "HSE06+rVV10": 2.0, "rev-vdW-DF2": 0.0, "RPBE": 2.0}, "highest_filled_and_lowest_empty_level_from_the_upper_vacuum_eV": {"r²SCAN+rVV10": [-5.76, -5.4], "HSE06+rVV10": [-6.04, -5.14]}, "about": "This is the lowest form that was found from starts near the plain cut. One whose atoms have hopped to other sites could be lower.", "largest_move_as_the_opening_relaxed_A": 0.34}, "free_atom_moment_muB": {"r²SCAN+rVV10": 0.0, "HSE06+rVV10": 0.0, "rev-vdW-DF2": 0.0, "RPBE": 0.0}, "energies": {"barrier_from_above_eV": {"r²SCAN+rVV10": 4.69, "HSE06+rVV10": 4.17, "rev-vdW-DF2": 4.7, "RPBE": 5.12}, "binding_energy_eV": {"r²SCAN+rVV10": 5.0, "HSE06+rVV10": 4.75, "rev-vdW-DF2": 4.59, "RPBE": 3.99}, "top_over_the_free_atom_eV": {"r²SCAN+rVV10": -0.31, "HSE06+rVV10": -0.58, "rev-vdW-DF2": 0.11, "RPBE": 1.13}, "deepest_minimum_over_the_solid_metal_eV": {"r²SCAN+rVV10": -3.02}, "top_over_the_solid_metal_eV": {"r²SCAN+rVV10": 1.67}, "deepest_minimum_over_an_adatom_on_the_perfect_sheet_eV": {"r²SCAN+rVV10": -3.24, "HSE06+rVV10": -3.17, "rev-vdW-DF2": -3.29, "RPBE": -3.29}, "top_over_an_adatom_on_the_perfect_sheet_eV": {"r²SCAN+rVV10": 1.45, "HSE06+rVV10": 1.0, "rev-vdW-DF2": 1.42, "RPBE": 1.83}}, "agreement": {"barrier_from_above": "The 4 functionals span 0.95 eV (20% of r²SCAN+rVV10's value), and agree on the sign.", "binding_energy": "The 4 functionals span 1.01 eV (20% of r²SCAN+rVV10's value), and agree on the sign.", "top_over_the_free_atom": "The 4 functionals span 1.71 eV (552% of r²SCAN+rVV10's value), and differ in sign."}, "rates": {"about": "log₁₀ of the passages a second of an atom at the upper landing, by Arrhenius's law with an assumed, and not calculated, attempt frequency of 10¹³ per second. It leaves out getting away on the far side, and the atom's leaving by easier ways.", "at_100_C": {"r²SCAN+rVV10": -50.3, "HSE06+rVV10": -43.3, "rev-vdW-DF2": -50.5, "RPBE": -56.2, "spread_in_decades": 12.8}, "at_400_C": {"r²SCAN+rVV10": -22.1, "HSE06+rVV10": -18.2, "rev-vdW-DF2": -22.2, "RPBE": -25.3, "spread_in_decades": 7.1}}, "landing_from_above": {"height_A": 2.85, "nearest_neighbours_A": {"S": [3.04, 3.06, 3.13, 3.15], "Mo": [3.24, 3.33, 3.54]}, "guest_hirshfeld_moment_muB": 0.0, "guest_bader_charge_e": 1.53, "largest_move_of_a_sheet_atom_A": 0.44, "cell_moment_muB": {"r²SCAN+rVV10": 0.0, "HSE06+rVV10": 0.0, "rev-vdW-DF2": 0.0, "RPBE": 0.0}, "highest_filled_and_lowest_empty_level_from_the_upper_vacuum_eV": {"r²SCAN+rVV10": [-4.8, -4.08], "HSE06+rVV10": [-5.04, -3.91]}}, "top_of_the_path": {"height_A": -0.01, "nearest_neighbours_A": {"Mo": [2.49, 2.73, 2.81, 3.46, 3.53, 3.64], "S": [2.91]}, "guest_hirshfeld_moment_muB": 0.07, "guest_bader_charge_e": 1.15, "sheet_bonds_opened": ["Mo–Mo from 2.84 to 3.73 Å", "Mo–Mo from 2.81 to 4.00 Å", "Mo–Mo from 2.84 to 4.95 Å"], "largest_move_of_a_sheet_atom_A": 1.53, "cell_moment_muB": {"r²SCAN+rVV10": 0.0, "HSE06+rVV10": 0.0, "rev-vdW-DF2": 0.0, "RPBE": 0.0}, "highest_filled_and_lowest_empty_level_from_the_upper_vacuum_eV": {"r²SCAN+rVV10": [-5.83, -5.26], "HSE06+rVV10": [-6.16, -5.09]}, "energy_of_bending_the_sheet_alone_eV": 3.5}, "lower_minimum_with_an_atom_of_the_sheet_out_of_its_place": {"under_the_deepest_that_counts_eV": 0.59, "height_A": -2.76, "from_the_axis_A": 2.05, "nearest_neighbours_A": {"S": [3.01, 3.05, 3.11, 3.17], "Mo": [3.24, 3.48, 3.52]}, "sheet_bonds_opened": ["Mo–S from 2.48 to 4.91 Å", "Mo–Mo from 2.84 to 3.43 Å", "Mo–S from 2.46 to 3.96 Å"], "sheet_bonds_made": ["Mo–S from 4.70 to 2.40 Å", "Mo–S from 3.74 to 2.45 Å"]}, "path": {"about": "From above to below, in r²SCAN+rVV10, without the finer mesh. Energies count from the landing from above, and the images' include the smearing's entropy.", "steps": [{"minimum_eV": 0.0, "height_A": 2.85, "nearest_neighbours_A": {"S": [3.04, 3.06, 3.13, 3.15], "Mo": [3.24, 3.33, 3.54]}}, {"hop": "climbed", "top_eV": 4.57, "images_height_A": [2.85, 2.78, 2.8, 2.26, -0.01, -2.12, -2.89, -2.78, -2.85], "images_eV": [0.0, 0.2, 0.14, 0.73, 4.57, 1.57, 0.04, 0.22, 0.0], "images_cell_moment_muB": [0.0, 0.0, 0.0, 0.0, 0.0, 0.0, 0.0, 0.0, 0.0], "its_dips_relaxed": [{"minimum_eV": 0.0, "height_A": 2.85, "nearest_neighbours_A": {"S": [3.05, 3.06, 3.13, 3.14], "Mo": [3.24, 3.33, 3.54]}}, {"minimum_eV": 0.0, "height_A": -2.85, "nearest_neighbours_A": {"S": [3.04, 3.06, 3.13, 3.15], "Mo": [3.23, 3.33, 3.54]}}]}, {"minimum_eV": 0.0, "height_A": -2.85, "nearest_neighbours_A": {"S": [3.04, 3.06, 3.13, 3.15], "Mo": [3.24, 3.33, 3.54]}}], "crosses_this_far_from_the_axis_A": 1.8, "higher_paths_tops_eV": [4.69, 5.19]}, "structures": {"about": "Cartesian positions in Å, from r²SCAN+rVV10, of the guest and of 24 of the sheet's atoms about its way.", "cell": [[14.276, 8.242, 0.0], [-14.276, 8.242, 0.0], [0.0, 0.0, 17.0]], "empty": ["Mo 3.05 1.74 0.00", "S -3.13 3.54 1.55", "S -3.13 3.54 -1.55", "Mo 0.00 1.65 0.00", "Mo -1.56 4.42 0.00", "S 0.00 3.32 1.59", "S 0.00 3.32 -1.59", "Mo 1.56 4.42 0.00", "S 3.13 3.54 1.55", "S 3.13 3.54 -1.55", "Mo -3.07 -3.56 0.00", "S -1.51 -4.49 1.54", "S -1.51 -4.49 -1.54", "Mo 0.00 -3.51 0.00", "Mo -1.57 -0.68 0.00", "Mo 1.57 -0.68 0.00", "S 2.95 -1.66 1.58", "S 2.95 -1.66 -1.58", "Mo -4.66 -0.88 0.00", "S -2.95 -1.66 1.58", "S -2.95 -1.66 -1.58", "S -4.67 0.93 1.55", "S -4.67 0.93 -1.55", "Mo -3.05 1.74 0.00"], "landing_from_above": ["Sr 0.03 -2.10 2.80", "Mo 3.06 1.80 0.00", "S -3.12 3.53 1.54", "S -3.12 3.54 -1.52", "Mo 0.23 1.58 0.01", "Mo -1.54 4.41 0.01", "S 0.04 3.31 1.59", "S 0.04 3.31 -1.57", "Mo 1.57 4.45 0.01", "S 3.15 3.58 1.56", "S 3.15 3.59 -1.55", "Mo -3.12 -3.60 -0.02", "S -1.54 -4.49 1.51", "S -1.58 -4.54 -1.61", "Mo -0.09 -3.51 -0.11", "Mo -1.32 -1.04 -0.06", "Mo 1.39 -0.55 -0.07", "S 2.78 -1.58 1.57", "S 2.89 -1.62 -1.59", "Mo -4.61 -0.89 0.01", "S -2.85 -1.71 1.58", "S -2.92 -1.72 -1.61", "S -4.62 0.92 1.55", "S -4.63 0.92 -1.52", "Mo -3.02 1.72 0.01"], "top_of_the_path": ["Sr -1.61 0.77 -0.14", "Mo 3.22 2.02 0.00", "S -3.23 3.78 1.61", "S -3.26 3.81 -1.67", "Mo 1.00 1.59 -0.18", "Mo -1.63 4.41 -0.04", "S 0.08 3.15 1.42", "S 0.10 3.30 -1.61", "Mo 1.61 4.51 -0.02", "S 3.18 3.73 1.61", "S 3.23 3.74 -1.60", "Mo -3.12 -3.60 -0.06", "S -1.60 -4.58 1.59", "S -1.49 -4.48 -1.57", "Mo 0.14 -3.83 0.13", "Mo -0.91 -1.90 -0.65", "Mo 1.31 -1.19 0.14", "S 2.99 -1.78 1.68", "S 2.88 -1.75 -1.47", "Mo -4.71 -0.77 -0.07", "S -2.65 -1.59 1.20", "S -3.14 -1.69 -1.76", "S -4.87 0.93 1.62", "S -4.97 0.98 -1.66", "Mo -3.69 2.15 -0.04"]}, "run_times": ["relaxation with r²SCAN+rVV10 in our DFT code (3 atoms): 6 s on 8 vCPUs (AMD EPYC).", "starting structures, relaxed by the learned potential PET-MAD-S 1.6 (75 atoms): 55 s on 4 vCPUs (AMD EPYC).", "r²SCAN+rVV10 relaxations in our DFT code, with searches for lower electronic states, 30 runs (75 to 76 atoms): 334 to 1,648 s each on 16 vCPUs (AMD EPYC, AMD EPYC 9755, Intel Xeon).", "a search for resting places and paths, by the learned potential PET-MAD-S 1.6 (76 atoms): 1,242 s on 8 vCPUs (AMD EPYC).", "r²SCAN+rVV10 climbing elastic band in our DFT code, with a search for lower electronic states at its top, 6 runs (76 atoms): 826 to 4,698 s each on 16 vCPUs (AMD EPYC, AMD EPYC 9755, Intel Xeon).", "single points in our DFT code, with searches for lower electronic states, by r²SCAN+rVV10, rev-vdW-DF2, RPBE, 4 runs (1 to 76 atoms): 79 to 1,235 s each on 16 vCPUs (AMD EPYC, AMD EPYC 9755, Intel Xeon).", "HSE06+rVV10 single point in our DFT code, started from r²SCAN+rVV10's, with searches for lower electronic states, 2 runs (76 atoms): 40 to 82 s each on one H100.", "single points in our DFT code, with searches for lower electronic states, by r²SCAN+rVV10 (75 atoms): 702 s on 16 vCPUs (AMD EPYC 9755).", "HSE06+rVV10 single point in our DFT code, started from r²SCAN+rVV10's, with searches for lower electronic states, 2 runs (1 to 75 atoms): 13 to 61 s each on one H200.", "r²SCAN+rVV10 relaxation of the solid metal in our DFT code (1 atoms): 110 s on 8 vCPUs (AMD EPYC)."]}